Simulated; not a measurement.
{"formula": "CaLaPd4In2", "space_group": "P-6m2", "property": "optical response and colour of a metal", "method": {"name": "r²SCAN", "program": "dft", "known_error": "In our tests on 21 metals, its reflectance near 633 nm missed the measured one by 4 percentage points in the median, but by 19 to 28 in copper, TiN and AuAl₂, and in an earlier test by 38 in VN."}, "notes": ["The spectrum is that of independent particles, without local fields or spin–orbit coupling. The free electrons' damping isn't calculated, but taken as 0.1 eV. The transitions between bands are smeared by 0.1 eV, and their lifetimes, which would smooth peaks and dips, are left out.", "A reflectance is a flat surface's at normal incidence, and the colour is that of its mirror reflection in daylight. They and ε are means over polarisations. The film is free-standing and has that mean ε, and the sunlight is AM1.5G. The sphere is far smaller than the wavelength, and a value for a range is a mean over photon energy.", "r²SCAN misplaces the f levels of La, so the transitions from or to them are unreliable.", "The lowest plasmon is taken as the first energy at which ε₁ rises through zero with an ε₂ under 2, or under 5 if that zero is sharp. The strongest peak of energy loss can lie far higher. Over 8 eV ε₁ often grazes zero, so the plasmon can be many eV wide, and another zero could have counted. Its energy hasn't been tested against measurement."], "values": {"unscreened_plasma_energy_of_free_electrons_eV": 4.92, "least_unscreened_plasma_energy_over_polarisations_eV": 3.87, "polarisation_of_plasmon_and_onset": "across c", "lowest_plasmon_eV": 10.79, "interband_onset_eV": null, "reflectance_percent": {"450 nm": 43, "550 nm": 42, "633 nm": 63, "650 nm": 65}, "permittivity_at_633_nm": {"ε1": -6.8, "ε2": 9.0}, "interband_ε2": {"0.5 eV": 85, "0.75 eV": 35, "1 eV": 17, "1.25 eV": 12, "1.5 eV": 12, "2 eV": 8.0, "3 eV": 7.9, "5 eV": 5.5}, "plasmonic_quality_−ε1/ε2_at_633_nm": 0.76, "colour_CIELAB": {"L*": 74, "a*": 12, "b*": 4, "C*": 13}, "sunlight_absorbed_by_an_opaque_piece_percent": 37, "daylight_through_a_10_nm_film_percent": 46, "width_of_hyperbolic_range_eV": 0.0, "absorption_of_a_small_sphere_in_water_um2_per_um3": {"400 to 700 nm": 28, "700 to 1350 nm": 5.5}, "mean_interband_ε2_from_800_to_2500_nm": 26}, "structure": {"cell": {"a": 4.627, "c": 9.221}, "sites": [["Ca", "1a", 0, 0, 0], ["La", "1d", "1/3", "2/3", 0.5], ["Pd", "2g", 0, 0, 0.3253], ["Pd", "2h", "1/3", "2/3", 0.1702], ["In", "2i", "2/3", "1/3", 0.2389]], "relaxed_in": "r²SCAN", "starting_structure": "a calculated one from the Open Quantum Materials Database"}, "ground_state": {"method": "r²SCAN", "program": "dft", "energy_above_hull_meV_per_atom": 14, "magnetic_order": "none"}, "notes_on_the_results": {"notes": ["The free electrons' plasma energy is 4.92 eV (5.4 across c and 3.9 along c). The plasmon is given for light polarised across c, where the crystal conducts best. That polarisation's ε₁ first rises through zero at 3.67 eV, but with an ε₂ of 7.1 that is too damped to count as a plasmon. The lowest zero that is sharp, or has little loss, is the plasmon at 10.79 eV.", "Up to 8 eV, the mean ε₂ of the transitions between bands has a local peak of 9.1 at 2.6 eV. For light polarised across c, the ε₂ of the transitions between bands is already over 1 at 0.3 eV, the lowest energy that is looked at, so no onset is given. A clear window, in which it stays under 1 just above the plasmon, is looked for only where the plasmon lies under 5 eV.", "At 633 nm, depending on the polarisation, it reflects 64% across c and 61% along c, a contrast of 2 points by the unrounded values.", "Between 0.5 and 5 eV, a small sphere of it in water absorbs with its most prominent peak at 2.12 eV, where its cross-section for each volume is 33 μm² per μm³ and ε is −3.1 + 6.1i for the polarisation that absorbs most. By 5 eV that cross-section has risen further, to 69. The sphere's plasmon needs ε₁ near −3.5 and a small ε₂.", "From 5.60 eV to 6.83 eV, ε₁ is negative for one polarisation and positive for another, and that is the widest of several such stretches. But to count as hyperbolic it has to be larger in size than ε₂ in both, and no such range is 0.05 eV wide. Within that stretch it comes nearest at 6.00 eV, where ε is −1.8 + 4.8i across c and 1.1 + 4.4i along c."]}, "run_times": {"this_property": ["r²SCAN single point with independent-particle optics (8 atoms, 500 k-points, 147 bands, k·p interpolation between the k-points): 2.0 min on 4 vCPUs (AMD EPYC)."]}}